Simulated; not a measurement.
{"formula": "CaIrZnAl", "space_group": "Amm2", "property": "optical response and colour of a metal", "method": {"name": "r²SCAN", "program": "dft", "known_error": "In our tests on 21 metals, its reflectance near 633 nm missed the measured one by 4 percentage points in the median, but by 19 to 28 in copper, TiN and AuAl₂, and in an earlier test by 38 in VN."}, "notes": ["The spectrum is that of independent particles, without local fields or spin–orbit coupling. The free electrons' damping isn't calculated, but taken as 0.1 eV. The transitions between bands are smeared by 0.1 eV, and their lifetimes, which would smooth peaks and dips, are left out.", "A reflectance is a flat surface's at normal incidence, and the colour is that of its mirror reflection in daylight. They and ε are means over polarisations. The film is free-standing and has that mean ε, and the sunlight is AM1.5G. The sphere is far smaller than the wavelength, and a value for a range is a mean over photon energy.", "The lowest plasmon is taken as the first energy at which ε₁ rises through zero with an ε₂ under 2, or under 5 if that zero is sharp. The strongest peak of energy loss can lie far higher. Over 8 eV ε₁ often grazes zero, so the plasmon can be many eV wide, and another zero could have counted. Its energy hasn't been tested against measurement."], "values": {"unscreened_plasma_energy_of_free_electrons_eV": 3.71, "least_unscreened_plasma_energy_over_polarisations_eV": 2.0, "polarisation_of_plasmon_and_onset": "along b", "lowest_plasmon_eV": 14.24, "interband_onset_eV": null, "reflectance_percent": {"450 nm": 53, "550 nm": 57, "633 nm": 57, "650 nm": 58}, "permittivity_at_633_nm": {"ε1": -7.0, "ε2": 18}, "interband_ε2": {"0.5 eV": 92, "0.75 eV": 60, "1 eV": 31, "1.25 eV": 24, "1.5 eV": 21, "2 eV": 17, "3 eV": 10, "5 eV": 4.1}, "plasmonic_quality_−ε1/ε2_at_633_nm": 0.39, "colour_CIELAB": {"L*": 80, "a*": -2, "b*": 3, "C*": 4}, "sunlight_absorbed_by_an_opaque_piece_percent": 39, "daylight_through_a_10_nm_film_percent": 29, "width_of_hyperbolic_range_eV": 0.0, "absorption_of_a_small_sphere_in_water_um2_per_um3": {"400 to 700 nm": 19, "700 to 1350 nm": 5.9}, "mean_interband_ε2_from_800_to_2500_nm": 42}, "structure": {"cell": {"a": 7.201, "b": 4.104, "c": 10.621}, "sites": [["Ca", "2a", 0, 0, 0], ["Ca", "2b", 0.5, 0, 0.1146], ["Ir", "2a", 0, 0, 0.271], ["Ir", "2b", 0.5, 0, 0.8307], ["Zn", "4c", 0.3104, 0, 0.3972], ["Al", "4c", 0.1916, 0, 0.7285]], "relaxed_in": "r²SCAN", "starting_structure": "a calculated one from the Open Quantum Materials Database"}, "ground_state": {"method": "r²SCAN", "program": "dft", "energy_above_hull_meV_per_atom": 87, "magnetic_order": "none"}, "notes_on_the_results": {"notes": ["The free electrons' plasma energy is 3.71 eV (4.0 along a, 4.6 along b and 2.0 along c). The plasmon is given for light polarised along b, where the crystal conducts best. That polarisation's ε₁ first rises through zero at 5.25 eV, but with an ε₂ of 3.6 that is too damped to count as a plasmon. With such a loss a zero counts only if its width is under a fifth of its energy, and this one's width is 2.30 eV. The lowest zero that is sharp, or has little loss, is the plasmon at 14.24 eV.", "For light polarised along b, the ε₂ of the transitions between bands is already over 1 at 0.3 eV, the lowest energy that is looked at, so no onset is given. A clear window, in which it stays under 1 just above the plasmon, is looked for only where the plasmon lies under 5 eV.", "At 633 nm, by axis, ε is −8.2 + 17i along a, −13 + 27i along b and 0.37 + 9.1i along c. Depending on the polarisation, it reflects 62% along a, 69% along b and 40% along c, a contrast of 29 points.", "Between 0.5 and 5 eV, a small sphere of it in water absorbs with its most prominent peak at 4.52 eV, where its cross-section for each volume is 97 μm² per μm³ and ε is −1.9 + 3.5i for the polarisation that absorbs most. The sphere's plasmon needs ε₁ near −3.5 and a small ε₂.", "From 4.77 eV to 7.13 eV, ε₁ is negative for one polarisation and positive for another, and that is the widest of several such stretches. But to count as hyperbolic it has to be larger in size than ε₂ in both, and no such range is 0.05 eV wide. Within that stretch it comes nearest at 5.56 eV, where ε is −1.0 + 3.8i along a, −0.37 + 4.5i along b and 1.3 + 4.8i along c."]}, "run_times": {"this_property": ["r²SCAN single point with independent-particle optics (8 atoms, 384 k-points, 110 bands, k·p interpolation between the k-points): 2.0 min on 4 vCPUs (Intel Xeon)."]}}